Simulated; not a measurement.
{"series": "Ni(CH3C(CH2)CH3)(tmeda)Cl* → Ni(tmeda)Cl* + CH3C(CH2)CH3* (tmeda is tetramethylethylenediamine, C6H16N2), on the clean faces of conductors", "what_changes": "the face", "about": "These values are gathered from the members' own records, and the series may have further members that aren't given here. A pair of members is compared in the methods that have both. The methods disagree on it if two put it in opposite orders, each by more than any stated margin, and it's otherwise too close to tell if one is within that margin. Signs are counted likewise. A percentage is null where the mean size is within the margin. Agreement between methods doesn't show that they're right.", "quantities": [{"quantity": "the reaction's energy, in eV", "methods_and_checks": ["Plane-wave PAW DFT. rev-vdW-DF2 made the structures and vibrations, from starts that learned potentials proposed, and r²SCAN+rVV10, optB88-vdW and RPBE are single points on those structures. optB88-vdW is close kin to rev-vdW-DF2, so their agreement shows little, and RPBE has no dispersion, so it binds large fragments too weakly. A star marks what is adsorbed. Each fragment is alone in its cell on a clean face, where a film that grows is crowded and rough. Energies are electronic, with no zero-point energy unless they say so. Against 9 binding energies of H, O and small molecules on Ru, Rh and Ir, derived from measurements, the mean absolute error was 0.33 eV (29% of the mean size) in rev-vdW-DF2, 0.49 (43%) in r²SCAN+rVV10, 0.33 (29%) in optB88-vdW and 0.29 (25%) in RPBE. In rev-vdW-DF2, all of them were too strong. RPBE's error is mostly that of NH₃ and two alkanes, which it binds too weakly or not at all. In rev-vdW-DF2, 7 differences between them of over 0.2 eV (0.61 on average) were 25% off, and 100% had the right sign. So rev-vdW-DF2 missed our pass mark (0.2 eV and 25%, with differences under 50% off and 85% right in sign). Trends between faces are barely tested. No measured case had a halogen, a precursor or a large ligand, or was on Mo or a compound. In all 26 whole reactions that were checked against tabulated enthalpies (of metal halides, carbonyls and RuO₄), all four methods put the way from the gaseous precursor to the film too far uphill, by a mean 1.6 to 1.9 eV a molecule (47% to 57% of the mean size). Their spread doesn't show this error, and how it's shared among the steps is unknown."], "members": [{"member": "NiAl(110)", "rev-vdW-DF2": -1.1, "r²SCAN+rVV10": -0.77, "optB88-vdW": -1.04, "RPBE": -0.42}, {"member": "Ni₂Al₃(10-11)", "note": "Ni(CH3C(CH2)CH3)(tmeda)Cl* has a moment in r²SCAN+rVV10 that differs from rev-vdW-DF2's by over 2 μB, so that energy may include the slab's own magnetism. Ni(CH3C(CH2)CH3)(tmeda)Cl* has a pose 1.04 eV lower in rev-vdW-DF2 that counts as broken, though its Ni–N distance is only 2.49 Å, so its energy depends on where a bond is taken to end.", "rev-vdW-DF2": -3.67, "r²SCAN+rVV10": -3.56, "optB88-vdW": -3.62, "RPBE": -2.95}], "agreement": {"margin": 0.05, "all methods but RPBE": {"on_each_member's_sign": {"agree": 2, "disagree": 0}, "on_each_pair's_order": {"agree": 1, "disagree": 0}}, "all methods": {"on_each_member's_sign": {"agree": 2, "disagree": 0}, "on_each_pair's_order": {"agree": 1, "disagree": 0}}, "r²SCAN+rVV10 against rev-vdW-DF2": {"on_each_member's_sign": {"agree": 2, "disagree": 0}, "on_each_pair's_order": {"agree": 1, "disagree": 0}, "mean_difference": 0.22, "mean_absolute_difference_as_percent_of_the_mean_size": 9.2, "mean_absolute_difference_in_changes_between_members_as_percent_of_their_mean_size": 8.6}, "optB88-vdW against rev-vdW-DF2": {"on_each_member's_sign": {"agree": 2, "disagree": 0}, "on_each_pair's_order": {"agree": 1, "disagree": 0}, "mean_difference": 0.055, "mean_absolute_difference_as_percent_of_the_mean_size": 2.3, "mean_absolute_difference_in_changes_between_members_as_percent_of_their_mean_size": 0.4}, "RPBE against rev-vdW-DF2": {"on_each_member's_sign": {"agree": 2, "disagree": 0}, "on_each_pair's_order": {"agree": 1, "disagree": 0}, "mean_difference": 0.7, "mean_absolute_difference_as_percent_of_the_mean_size": 29.4, "mean_absolute_difference_in_changes_between_members_as_percent_of_their_mean_size": 1.6}}}, {"quantity": "the barrier, as the rise from the reactants to the highest of them, the top and the products, in eV", "methods_and_checks": ["Plane-wave PAW DFT. rev-vdW-DF2 made the structures and vibrations, from starts that learned potentials proposed, and r²SCAN+rVV10, optB88-vdW and RPBE are single points on those structures. optB88-vdW is close kin to rev-vdW-DF2, so their agreement shows little, and RPBE has no dispersion, so it binds large fragments too weakly. A star marks what is adsorbed. Each fragment is alone in its cell on a clean face, where a film that grows is crowded and rough. Energies are electronic, with no zero-point energy unless they say so. Against 15 barriers of small molecules on Ru, Rh, Ir and NiAl, derived from measurements (three are those of functionals that match molecular beams, one of them RPBE), the mean absolute error was 0.41 eV (46% of the mean size) in rev-vdW-DF2, 0.50 (55%) in r²SCAN+rVV10, 0.35 (39%) in optB88-vdW and 0.16 (18%) in RPBE. On average rev-vdW-DF2 put the 7 from the gas 0.56 eV (77%) too low, the 5 splittings on the surface 0.29 eV (31%) too low and the 3 recombinations 0.28 eV (22%) too high. In rev-vdW-DF2, 29 differences between them of over 0.2 eV (0.87 on average) were 58% off, and 86% had the right sign. So rev-vdW-DF2 missed our pass mark (0.2 eV and 25%, with differences under 50% off and 85% right in sign). RPBE met it. Trends between faces are barely tested. No measured case had a halogen, a precursor or a large ligand, or was on Mo or a silicide. In all 26 whole reactions that were checked against tabulated enthalpies (of metal halides, carbonyls and RuO₄), all four methods put the way from the gaseous precursor to the film too far uphill, by a mean 1.6 to 1.9 eV a molecule (47% to 57% of the mean size). Their spread doesn't show this error, and how it's shared among the steps is unknown."]}]}